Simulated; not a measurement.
{"formula": "Ca2AgBiS4", "space_group": "Fmm2", "property": "self-trapping of a carrier as a small polaron", "of": {"carrier": "electron"}, "method": {"name": "r²SCAN supercell at one k-point, searched from several distortions in PBEsol, with the carrier's self-interaction avoided by taking its energy from an orbital of the distorted, neutral cell and its forces from a run with a twentieth of it", "program": "VASP 6.6.1, with our DFT code for the permittivities", "known_error": "In 34 cases in oxides and halides, of which only three were free holes, it agreed with measurement on whether a carrier traps itself."}, "notes": ["A starting distortion around a single atom was calculated for Bi, and for no other element.", "Only a few of the crystal's bonds and sites were distorted, so a trap elsewhere isn't ruled out.", "The values leave out spin–orbit coupling.", "The remaining notes are on the crystal's structure and ground state.", "The ground state's two gaps alone don't show whether spin–orbit coupling has inverted the bands.", "r²SCAN puts Cu's and Ag's filled d levels too high, so such a compound's gap is typically 0.6 to 1.1 eV too narrow, and can close.", "With spin–orbit coupling a gap in r²SCAN is usually too narrow, unless the bands are inverted, so it needn't be nearer the real one than the gap without."], "values": {"trapping_energy_eV": 0.0}, "structure": {"cell": {"a": 8.003, "b": 11.466, "c": 8.03}, "sites": [["Ag", "4a", 0, 0, 0], ["Ca", "8b", 0.25, 0.25, 0.2178], ["Bi", "4a", 0, 0, 0.4846], ["S", "8c", 0, 0.2459, 0.4687], ["S", "8d", 0.2394, 0, 0.7117]], "relaxed_in": "r²SCAN", "starting_structure": "a calculated one from the Alexandria database"}, "ground_state": {"method": "r²SCAN", "program": "our DFT code", "energy_above_hull_meV_per_atom": 13, "magnetic_order": "none"}, "notes_on_the_results": {"notes": ["The supercell has 48 atoms, and its images lie 10.6 Å apart. In that cell, at one mean-value k-point, away from Γ, VASP relaxed one starting distortion with PBEsol, in which it never bound the electron, and then that one with r²SCAN. In r²SCAN, at that k-point, the undistorted cell's lowest empty orbital is 74% on Bi and 21% on S, counting only what lies within spheres about the atoms, which would miss much of it if it is s-like.", "No self-trapped electron was found. From the likeliest starting structure it spread too far to count as localised in both functionals, even when the forces that it exerts on the atoms were artificially increased. So the trapping energy is given as 0. A large polaron, wider than the cell, isn't ruled out."]}, "run_times": {"this_property": ["Our DFT code, r²SCAN single point (8 atoms, 4×4×4 k-mesh): 14 s on 4 vCPUs (AMD EPYC).", "Our DFT code, r²SCAN DFPT Γ-point phonons, permittivity and Born charges with their ground state (8 atoms, 128 k-points, 9×9×9 k-mesh for the density and further k-points of its own for the field's response): 2.1 min on 16 vCPUs (AMD EPYC).", "Our DFT code, r²SCAN DFPT Γ-point phonons with their ground state (8 atoms, 432 k-points): 50 s on 16 vCPUs (AMD EPYC)."]}}